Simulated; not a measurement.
{"material": "amorphous SiO₂/largely crystalline HfO₂ with an oxide layer of 75% B and 25% Zr", "family": "dipole layers between amorphous silica and largely crystalline hafnia", "design": {"dopant": "B", "codopant": "Zr", "share": 25}, "added_cations_1e14_per_cm2": {"B": 5.44, "Zr": 1.81}, "method": "Learned potentials made this structure. NEP89 quenched the two films, and PET-MAD relaxed them, and then, with every mass set to 25 u, melted the middle of the stack at 5000 K, held it at 3200 K for 4.5 ps, cooled it to 1400 K in 9 ps and then to 100 K, and relaxed it. r²SCAN at 500 eV (PAW, Γ point, dipole correction) then relaxed it for up to 12 steps, towards 0.12 eV/Å. Atoms tagged 0 stayed where the potentials put them, and those tagged 2 moved as one body. The undoped stacks' and crystalline oxides' values were calculated beforehand in the DFT code, with the same PAW files. A threshold shift is the vacuum step of a blank, which is the same stack with a layer of HfO₂, less this stack's.", "check_against_measurements": "This method missed its check: for six elements, differences between mean shifts were 0.32 V off, where 0.25 was allowed and predicting no change gives 0.44. That supports a large change's direction, and not its size. The other quantities are unchecked. No measured shift was compared for B. No measured shift was compared for Zr.", "limits": "There is no silicon channel, gate metal or fixed charge, and the layer was put at the interface by hand. The potentials have no explicit long-range electrostatics. PET-MAD's energies favour large dipoles more than r²SCAN's do, so it probably exaggerates differences between layers. The slab's free faces can set its gap. The melt's height is fixed by an assumed volume for each oxide, which the added thickness mostly repeats.", "note": "This is one small glass. Its step scatters from glass to glass by 0.6 to 1.2 V, depending on the layer, so only the mean of many is a prediction. A state's shares are as the DFT code divides it among the atoms, and another division would give other shares.", "zero_of_the_shifts": "The blank only adds HfO₂ to HfO₂, which should shift nothing, yet its vacuum step lies 0.26 ± 0.05 V from that of the stack with no layer, for an unknown cause. So the zero of these shifts is unsure by about that much, and those from the blank were mostly more negative than the measured ones. This layer's mean shift is negative from the blank and positive from the stack with no layer, so the calculation doesn't show which way it moves a threshold.", "threshold_shift_of_all_cells_V": {"mean": -0.006, "standard_error": 0.083, "cells": 126, "mean_from_the_stack_with_no_layer": 0.252}, "r2SCAN": {"vacuum_step_hafnia_less_silica_eV": -2.015, "slab_gap_eV": 4.045, "highest_filled_state_shares": {"Si": 0.0, "O": 0.94, "Hf": 0.01, "Zr": 0.02, "B": 0.03}, "lowest_empty_state_shares": {"Si": 0.0, "O": 0.4, "Hf": 0.6, "Zr": 0.0, "B": 0.0}, "threshold_shift_V": 0.182, "largest_force_left_eV_per_angstrom": 0.08, "dopants": {"B": {"effective_coordination_number": 2.98, "oxygen_bond_angstrom": 1.368, "share_of_its_oxygens_on_Si": 0.14, "share_of_its_oxygens_on_Hf": 0.29}, "Zr": {"effective_coordination_number": 4.29, "oxygen_bond_angstrom": 2.008, "share_of_its_oxygens_on_Si": 0.33, "share_of_its_oxygens_on_Hf": 0.22}}, "Si_O_Si_bridges": 45, "oxygens_on_one_Si": 6, "O_O_bonds": 0}, "structure_from_the_learned_potentials": {"cell_angstrom": [10.5, 10.5, 29.0], "elements": "Si O O O O Si O Si O O O O O O O O Si O O O O Si Si O Si Si Si Si O O O O O O O O O Si O O O Si Si O O O Si O Si Si Si Si O O Si O O O O O O O Si Si O O Si Si O Si O O Hf O O O Hf O O Hf O Hf Hf Hf O O O Hf Hf Hf O O O O O O O O O O O Hf O Hf Hf O O O Hf Hf O Hf O Hf O O O O O Hf Hf O O O O O Hf O O O O Hf Hf O Hf O O O O O O O Hf Hf Zr O O O O O Zr B B O O B O O B B O O B O O", "tags": "111110011001101000000000011101110111111111001001100110110110101100000001212111111121211212121212122122221121111111212222212221112212211122221222111111111111111111111", "positions_angstrom": [[1.75, 9.427, 11.379], [6.067, 3.48, 11.246], [8.464, 9.574, 13.072], [2.375, 7.936, 11.194], [4.038, 0.305, 10.259], [8.188, 0.898, 6.889], [1.486, 5.811, 5.24], [3.683, 1.003, 11.665], [0.604, 6.358, 12.19], [5.612, 6.841, 7.236], [10.018, 4.666, 8.499], [8.503, 3.406, 10.397], [8.644, 7.0, 13.85], [2.063, 1.444, 7.86], [8.763, 8.988, 10.428], [3.98, 1.221, 5.911], [5.26, 0.381, 6.482], [0.76, 6.857, 7.555], [5.217, 0.581, 8.082], [10.128, 4.132, 5.993], [8.543, 2.496, 7.215], [6.962, 6.324, 8.035], [1.515, 7.2, 6.149], [6.756, 0.891, 6.077], [4.861, 9.972, 9.191], [1.905, 6.344, 11.268], [9.594, 2.238, 10.729], [7.972, 3.291, 14.727], [9.312, 0.175, 5.914], [2.954, 2.466, 11.576], [7.65, 5.416, 11.982], [2.997, 5.212, 11.705], [3.102, 7.544, 6.363], [0.259, 9.314, 12.065], [5.077, 1.282, 12.437], [2.708, 10.361, 12.322], [6.245, 9.41, 9.825], [0.435, 2.75, 13.525], [1.497, 10.253, 10.011], [10.438, 1.764, 9.398], [6.789, 5.403, 9.443], [5.692, 2.772, 12.677], [1.259, 4.335, 5.953], [4.125, 8.691, 8.498], [1.544, 5.841, 9.781], [7.865, 5.227, 7.169], [2.407, 1.551, 6.23], [5.984, 6.702, 13.684], [7.427, 6.009, 13.494], [0.943, 5.465, 8.376], [9.067, 4.085, 7.248], [7.72, 9.152, 9.204], [7.008, 2.598, 13.598], [0.387, 9.993, 7.779], [9.234, 9.849, 11.707], [9.56, 3.101, 14.326], [1.448, 0.438, 5.534], [8.918, 0.881, 11.303], [2.968, 6.448, 14.119], [7.754, 7.709, 8.468], [0.078, 2.667, 11.94], [8.077, 10.421, 8.234], [7.261, 4.464, 10.721], [3.018, 3.826, 12.537], [0.643, 8.482, 5.596], [5.111, 9.277, 6.157], [0.287, 9.986, 6.156], [4.492, 8.036, 7.041], [2.027, 2.975, 5.496], [0.948, 0.635, 8.78], [1.867, 4.512, 7.456], [1.724, 3.757, 13.54], [8.422, 9.705, 22.222], [8.804, 4.551, 17.956], [4.541, 9.698, 23.708], [5.706, 2.358, 19.015], [9.824, 0.911, 19.644], [8.904, 10.185, 15.367], [7.586, 2.762, 16.207], [2.274, 6.219, 18.324], [2.488, 0.064, 15.612], [4.635, 8.152, 19.644], [0.588, 0.944, 23.319], [1.837, 9.594, 17.841], [7.307, 0.956, 21.938], [8.759, 6.21, 20.002], [6.466, 4.722, 18.831], [5.839, 0.951, 23.332], [7.478, 6.255, 17.932], [3.179, 6.189, 22.228], [5.785, 9.97, 19.506], [1.732, 9.691, 23.746], [6.428, 7.627, 19.001], [4.542, 6.193, 23.709], [3.728, 6.191, 19.947], [1.734, 6.188, 23.746], [0.575, 2.432, 19.26], [6.987, 6.205, 23.76], [1.737, 2.69, 23.745], [0.82, 6.214, 19.933], [4.592, 4.449, 21.744], [0.59, 7.942, 23.323], [4.588, 0.946, 21.747], [0.589, 4.441, 23.322], [2.155, 2.855, 18.049], [0.935, 7.746, 17.966], [4.545, 2.701, 23.701], [3.556, 4.33, 18.087], [7.537, 2.898, 18.198], [10.086, 7.859, 19.554], [2.968, 6.14, 16.371], [4.382, 0.909, 19.634], [1.037, 1.356, 14.188], [10.083, 4.54, 19.542], [9.834, 0.956, 21.735], [3.356, 2.706, 20.113], [9.839, 7.95, 21.739], [4.592, 7.941, 21.75], [9.792, 9.705, 23.693], [5.838, 4.451, 23.334], [8.425, 6.205, 22.228], [6.756, 10.302, 14.438], [7.31, 7.953, 21.942], [6.988, 2.702, 23.754], [6.984, 9.702, 23.751], [8.677, 9.591, 20.112], [4.745, 4.237, 19.623], [6.136, 6.496, 16.533], [2.061, 0.941, 21.931], [9.793, 6.199, 23.701], [8.657, 2.816, 20.053], [8.423, 2.706, 22.223], [3.178, 9.692, 22.229], [3.35, 9.683, 20.191], [7.417, 9.508, 18.393], [8.73, 7.957, 17.954], [9.836, 4.453, 21.738], [2.065, 7.94, 21.938], [7.309, 4.458, 21.943], [2.061, 4.441, 21.932], [1.04, 4.588, 18.066], [9.795, 2.701, 23.695], [5.84, 7.948, 23.336], [3.177, 2.693, 22.224], [0.055, 7.224, 13.883], [7.605, 4.852, 14.631], [0.361, 8.876, 14.952], [0.86, 6.008, 15.212], [1.859, 2.324, 16.185], [8.301, 0.937, 18.316], [4.703, 6.986, 15.177], [3.806, 10.176, 15.407], [8.073, 10.004, 14.301], [0.645, 9.839, 19.46], [6.445, 9.95, 16.762], [6.048, 10.459, 15.583], [3.411, 8.145, 18.086], [4.465, 3.676, 13.311], [1.793, 1.28, 15.331], [2.212, 6.138, 15.208], [4.808, 0.593, 15.481], [2.951, 0.868, 18.213], [10.186, 9.771, 15.697], [0.218, 10.281, 16.858], [4.103, 8.86, 15.299]]}, "structure_after_r2SCAN": {"cell_angstrom": [10.5, 10.5, 29.0], "elements": "Si O O O O Si O Si O O O O O O O O Si O O O O Si Si O Si Si Si Si O O O O O O O O O Si O O O Si Si O O O Si O Si Si Si Si O O Si O O O O O O O Si Si O O Si Si O Si O O Hf O O O Hf O O Hf O Hf Hf Hf O O O Hf Hf Hf O O O O O O O O O O O Hf O Hf Hf O O O Hf Hf O Hf O Hf O O O O O Hf Hf O O O O O Hf O O O O Hf Hf O Hf O O O O O O O Hf Hf Zr O O O O O Zr B B O O B O O B B O O B O O", "tags": "111110011001101000000000011101110111111111001001100110110110101100000001212111111121211212121212122122221121111111212222212221112212211122221222111111111111111111111", "positions_angstrom": [[1.729, 9.435, 11.388], [5.978, 3.483, 11.167], [8.404, 9.63, 13.022], [2.348, 7.953, 11.19], [4.0, 0.293, 10.244], [8.188, 0.898, 6.889], [1.486, 5.811, 5.24], [3.638, 1.016, 11.634], [0.511, 6.412, 12.145], [5.612, 6.841, 7.236], [10.018, 4.666, 8.499], [8.419, 3.4, 10.317], [8.488, 7.091, 13.714], [2.063, 1.444, 7.86], [8.774, 9.026, 10.412], [3.98, 1.221, 5.911], [5.26, 0.381, 6.482], [0.76, 6.857, 7.555], [5.217, 0.581, 8.082], [10.128, 4.132, 5.993], [8.543, 2.496, 7.215], [6.962, 6.324, 8.035], [1.515, 7.2, 6.149], [6.756, 0.891, 6.077], [4.861, 9.972, 9.191], [1.847, 6.368, 11.272], [9.573, 2.304, 10.671], [7.872, 3.408, 14.641], [9.312, 0.175, 5.914], [2.888, 2.472, 11.551], [7.553, 5.417, 11.917], [2.945, 5.24, 11.71], [3.102, 7.544, 6.363], [0.231, 9.316, 12.087], [5.031, 1.308, 12.389], [2.679, 10.379, 12.324], [6.247, 9.42, 9.831], [0.332, 2.886, 13.46], [1.456, 10.268, 10.034], [10.436, 1.786, 9.372], [6.728, 5.409, 9.408], [5.631, 2.8, 12.611], [1.259, 4.335, 5.953], [4.125, 8.691, 8.498], [1.536, 5.848, 9.78], [7.865, 5.227, 7.169], [2.407, 1.551, 6.23], [5.833, 6.781, 13.528], [7.281, 6.081, 13.384], [0.943, 5.465, 8.376], [9.067, 4.085, 7.248], [7.715, 9.156, 9.195], [6.967, 2.66, 13.503], [0.387, 9.993, 7.779], [9.218, 9.899, 11.684], [9.467, 3.268, 14.265], [1.448, 0.438, 5.534], [8.971, 0.939, 11.312], [2.761, 6.71, 13.982], [7.754, 7.709, 8.468], [0.009, 2.858, 11.867], [8.077, 10.421, 8.234], [7.186, 4.455, 10.663], [2.959, 3.838, 12.503], [0.643, 8.482, 5.596], [5.111, 9.277, 6.157], [0.287, 9.986, 6.156], [4.492, 8.036, 7.041], [2.027, 2.975, 5.496], [0.948, 0.635, 8.78], [1.867, 4.512, 7.456], [1.677, 3.816, 13.518], [8.175, 9.895, 22.072], [8.572, 4.737, 17.822], [4.294, 9.888, 23.558], [5.461, 2.551, 18.889], [9.586, 1.091, 19.496], [8.739, 10.456, 15.254], [7.442, 2.884, 16.108], [2.035, 6.405, 18.151], [2.349, 0.213, 15.514], [4.392, 8.339, 19.488], [0.34, 1.134, 23.169], [1.639, 9.788, 17.74], [7.06, 1.146, 21.788], [8.507, 6.399, 19.861], [6.222, 4.906, 18.682], [5.592, 1.141, 23.182], [7.254, 6.437, 17.811], [2.932, 6.379, 22.078], [5.524, 10.157, 19.336], [1.485, 9.881, 23.596], [6.191, 7.817, 18.862], [4.294, 6.383, 23.559], [3.47, 6.377, 19.784], [1.487, 6.379, 23.596], [0.328, 2.626, 19.127], [6.74, 6.395, 23.61], [1.49, 2.88, 23.595], [0.57, 6.401, 19.778], [4.344, 4.639, 21.594], [0.342, 8.132, 23.173], [4.34, 1.136, 21.597], [0.342, 4.632, 23.172], [1.913, 3.038, 17.906], [0.717, 7.952, 17.838], [4.297, 2.891, 23.551], [3.328, 4.489, 17.925], [7.298, 3.078, 18.078], [9.849, 8.054, 19.408], [2.791, 6.315, 16.227], [4.144, 1.103, 19.495], [0.866, 1.445, 14.076], [9.846, 4.723, 19.391], [9.587, 1.146, 21.585], [3.104, 2.901, 19.968], [9.592, 8.14, 21.589], [4.345, 8.131, 21.6], [9.545, 9.895, 23.543], [5.591, 4.641, 23.184], [8.178, 6.395, 22.077], [6.605, 10.377, 14.274], [7.062, 8.143, 21.792], [6.74, 2.892, 23.604], [6.737, 9.893, 23.601], [8.431, 9.775, 19.971], [4.496, 4.424, 19.464], [5.928, 6.676, 16.394], [1.814, 1.131, 21.781], [9.546, 6.39, 23.55], [8.412, 3.005, 19.911], [8.176, 2.896, 22.073], [2.93, 9.882, 22.079], [3.092, 9.868, 20.033], [7.174, 9.688, 18.254], [8.505, 8.144, 17.814], [9.589, 4.643, 21.588], [1.818, 8.13, 21.788], [7.062, 4.648, 21.793], [1.814, 4.631, 21.782], [0.808, 4.776, 17.919], [9.548, 2.891, 23.545], [5.593, 8.139, 23.186], [2.93, 2.883, 22.074], [-0.116, 7.431, 13.744], [7.434, 4.954, 14.548], [0.127, 9.02, 14.944], [0.675, 6.209, 15.087], [1.643, 2.458, 16.061], [8.05, 1.113, 18.205], [4.54, 7.158, 14.994], [3.666, 10.35, 15.256], [7.94, 10.147, 14.195], [0.399, 10.023, 19.339], [6.259, 10.108, 16.597], [5.885, 10.604, 15.403], [3.205, 8.343, 17.916], [4.41, 3.694, 13.266], [1.613, 1.397, 15.228], [2.025, 6.349, 15.071], [4.663, 0.778, 15.294], [2.723, 1.067, 18.088], [9.994, 9.993, 15.621], [0.053, 10.55, 16.75], [3.99, 9.045, 15.121]]}, "run_times": ["melt and quench of 2 cells with the learned potential PET-MAD, 64 runs (165 atoms): 2,003 to 8,393 s each on 4 vCPUs (AMD EPYC, Intel Xeon).", "r²SCAN relaxation, 128 runs (165 atoms): 113 to 844 s each on 16 vCPUs (AMD EPYC, Intel Xeon).", "HSE06 single point, 4 runs (165 atoms): 447 to 680 s each on 16 vCPUs (AMD EPYC, Intel Xeon)."]}